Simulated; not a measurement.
{"formula": "Gd2Te4O11", "space_group": "C2/c", "property": "electronic permittivity and Born charges", "method": {"name": "HSE06 perturbation theory, with the ions held, on the structure from r²SCAN, in its magnetic order", "program": "dft", "known_error": "In our tests of HSE06 on 15 magnetic insulators, beside four in which it gave no value or didn't finish, the electronic permittivity was typically 6% from the measured one, and no crystal's mean error was much over 10%, except in two compounds of Eu, whose values were 20 and 51% too high."}, "notes": ["The indices and the reflectance, at normal incidence, hold well below the gap and above the vibrations, and the polarisability is by Clausius and Mossotti's relation. A single permittivity is a mean over directions, and the single index and the reflectance follow from the mean electronic permittivity. The principal indices are listed lowest first, and the birefringence is their spread.", "Tensors have x along a and y in the plane of a and b, and a Born tensor is that of the atom at its site's listed position, with a row for each direction of the field. An element's sites are numbered in the structure's order.", "The structure's stability wasn't tested in HSE06.", "The values leave out spin–orbit coupling.", "The remaining notes are on the crystal's structure and ground state.", "The gap in r²SCAN is typically 20 to 30% too narrow, by our tests.", "r²SCAN can choose the wrong magnetic order, or give one to a crystal that really has none."], "structure": {"cell": {"a": 12.508, "b": 5.176, "c": 16.238, "beta": 105.54}, "sites": [["Gd", "8f", 0.1184, 0.2477, 0.0369], ["Te", "8f", 0.1202, 0.2223, 0.6993], ["Te", "8f", 0.1298, 0.2196, 0.3738], ["O", "4e", 0, 0.6515, 0.25], ["O", "8f", 0.0244, 0.0854, 0.5976], ["O", "8f", 0.0716, 0.3866, 0.4546], ["O", "8f", 0.1462, 0.4462, 0.1683], ["O", "8f", 0.2076, 0.0428, 0.9453], ["O", "8f", 0.2472, 0.0658, 0.6267]], "relaxed_in": "r²SCAN", "starting_structure": "a measured one from the Crystallography Open Database"}, "values": {"electronic_permittivity": 4.19, "refractive_index": 2.05, "principal_refractive_indices": [1.919, 2.027, 2.185], "birefringence": 0.266, "reflectance_below_the_gap": 0.118, "electronic_polarisability_Å3_per_formula_unit": 31.1, "electronic_permittivity_tensor": [[4.51, 0, -0.47], [0, 4.11, 0], [-0.47, 0, 3.95]], "born_charges_e": [{"site": "Gd", "mean": 4.36, "tensor": [[4.08, 0.07, -0.44], [-0.03, 4.53, 0.21], [-0.23, -0.09, 4.47]]}, {"site": "Te1", "mean": 4.15, "tensor": [[5.46, -0.66, -1.13], [-0.01, 3.29, 0.61], [-1.27, 0.89, 3.71]]}, {"site": "Te2", "mean": 3.71, "tensor": [[4.47, 0.8, -0.38], [0.37, 3.81, -0.49], [-0.38, -0.55, 2.84]]}, {"site": "O1", "mean": -2.6, "tensor": [[-4.44, 0, 1.11], [0, -1.48, 0], [2.0, 0, -1.87]]}, {"site": "O2", "mean": -2.23, "tensor": [[-2.22, -0.31, -0.3], [-0.4, -1.94, -0.73], [-0.37, -0.47, -2.53]]}, {"site": "O3", "mean": -2.16, "tensor": [[-2.29, 0.35, 0.94], [0.37, -2.1, -1.01], [0.46, -0.85, -2.09]]}, {"site": "O4", "mean": -2.03, "tensor": [[-1.6, 0.68, 0.42], [0.25, -2.6, -0.91], [0.14, -0.52, -1.91]]}, {"site": "O5", "mean": -2.1, "tensor": [[-2.02, -0.29, -0.02], [-0.34, -2.34, -1.22], [-0.1, -0.81, -1.94]]}, {"site": "O6", "mean": -2.4, "tensor": [[-3.65, -0.73, 0.37], [-0.93, -1.92, -0.33], [0.75, -0.02, -1.62]]}]}, "ground_state": {"method": "r²SCAN", "program": "dft", "energy_above_hull_meV_per_atom": 0, "magnetic_order": "antiferromagnetic"}, "run_times": {"this_property": ["HSE06 single point (34 atoms, 9 k-points, spin-polarised): 2.0 min on 16 vCPUs (Intel Xeon).", "HSE06 DFPT permittivity and Born charges with their ground state (34 atoms, 9 k-points, further k-points of its own for the field's response, spin-polarised): 19 min on 32 vCPUs (Intel Xeon).", "Together these used 11 vCPU-hours."]}}